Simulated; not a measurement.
{"formula": "Bi2O2(SeO3)", "space_group": "Aem2", "property": "point defect", "of": {"defect": "Sn on Bi's site", "site": ["Bi", "4c", 0.379, 0.25, 0.4682]}, "method": {"name": "r²SCAN+rVV10 supercell at one k-point, searched from several starting structures in PBEsol, relaxed in VASP, given its energies by single points in our DFT code, corrected for its size, and set against HSE06's band edges", "program": "VASP 6.6.1 for the supercells' structures, with our DFT code for their energies, our DFT code for the band edges and the permittivity, and pydefect 0.10.1 for the correction", "known_error": "Twenty donors' levels were 0.15 eV from measured ones on average, but the seven deeper than 0.1 eV were 0.4 off and the worst 1.4; formation energies were 0.5 eV off for Schottky and Frenkel pairs, nearly all in halides, and a like calculation of neutral oxygen vacancies was 0.8 eV off. All those tests but the oxygen vacancies' had VASP's energies for the supercells, and not our DFT code's. The cells weren't relaxed again in our DFT code, which would usually change the energies only slightly. A capture's relaxation and emission peak are more sensitive to that."}, "notes": ["Only the nearest neighbours are listed, so longer bonds may be left out. In such a compound of Bi, HSE06's gap may be too wide as well as too narrow, and the levels' depths err with it. The edges' error also passes into the formation energies of charged states, and of those with a shallow or localised carrier.", "The remaining notes are on the crystal's structure and ground state.", "Without spin–orbit coupling, a wide gap in r²SCAN+rVV10 of an oxide of Bi is typically within about 10% of the measured edge of absorption.", "With spin–orbit coupling a gap in r²SCAN+rVV10 is usually too narrow, so it needn't be nearer the real one than the gap without."], "caution": "The crystal's structure or ground state is in some doubt; see the notes after the results.", "values": {"host_band_gap_eV": 4.06, "stable_charges": [1, -1], "transition_levels": [{"charges": "+1/-1", "above_valence_band_eV": 2.24, "below_conduction_band_eV": 1.82}], "formation_energy_with_fermi_level_at_valence_band_top_eV": {"+1": -0.59, "0": 2.14, "-1": 3.88}, "formation_energy_with_fermi_level_in_mid_gap_eV": 1.44, "growth_for_these_energies": {"favours_the_defect": "most", "chemical_potentials_from_elements_at_0_K_eV": {"Sn": -3.15, "Bi": -1.65}, "in_equilibrium_with": ["elemental Se", "solid Bi₂(SeO₃)₃ from the Materials Project", "solid SnO₂ from the Materials Project"]}, "capture_of_a_carrier": {"charge_before": 0, "captures": "electron", "zero_phonon_line_eV": 2.32, "relaxation_energy_eV": 1.22, "mean_phonon_energy_meV": 46, "huang_rhys_factor": 26.6, "classical_barrier_to_nonradiative_capture_eV": 0.25, "emission_peak_if_radiative_eV": 1.09, "emission_width_at_300_K_eV": 0.66}}, "structure": {"cell": {"a": 11.324, "b": 16.244, "c": 5.475}, "sites": [["Bi", "4c", 0.1193, 0.25, 0], ["Bi", "4c", 0.379, 0.25, 0.4682], ["Bi", "8d", 0.1113, 0.0851, 0.4653], ["Se", "8d", 0.3599, 0.0852, 0.9533], ["O", "4a", 0, 0, 0.2499], ["O", "4c", 0.2045, 0.25, 0.3635], ["O", "8d", 0.0109, 0.1625, 0.1958], ["O", "8d", 0.2301, 0.0548, 0.0796], ["O", "8d", 0.3029, 0.1565, 0.7525], ["O", "8d", 0.4221, 0.1452, 0.1732]], "relaxed_in": "r²SCAN+rVV10", "starting_structure": "a measured one from the Crystallography Open Database"}, "ground_state": {"method": "r²SCAN+rVV10", "program": "our DFT code", "energy_above_hull_meV_per_atom": 0, "magnetic_order": "none"}, "notes_on_the_results": {"notes": ["Charges from +1 to −1 were calculated, in a supercell of 96 atoms whose images lie 11.3 Å apart. There, at one mean-value k-point, away from Γ, VASP relaxed ten defect structures with PBEsol, and then, with r²SCAN+rVV10, the best at each charge that the defect held. A relaxation stops, often at its first step in the second functional, once it is predicted to gain under 4 meV more in the first or 8 meV in the second, and that gain is counted. One that runs out of steps may have up to 50 meV left. The size correction (after Kumagai and Oba) uses a static permittivity taken as 14 to 117 by axis. In our DFT code's perturbation theory with r²SCAN a polar vibration is too near zero in frequency to fix the permittivity, and that vibration is taken as real and very soft. Of three sites it is on the one that is lowest at a charge of −1, by 0.20 and 0.27 eV in PBEsol. Its other charges were started only there, and on another site its levels may differ.", "Aligned by the mean electrostatic potential, HSE06's valence-band top lies 0.46 eV below r²SCAN+rVV10's, and its conduction-band bottom 0.30 eV above r²SCAN+rVV10's, whose gap is 3.30 eV with the supercell's settings. These values leave out spin–orbit coupling, which narrows the ground state's gap by 0.34 eV. Unless it is said below, a deep level stays put while those edges move, so its depth changes by that edge's shift.", "The formation energies and levels are from single points in our DFT code with r²SCAN+rVV10, at the same k-point, on the structures that VASP relaxed: the perfect cell's and the defect's at charges of +1, 0 and −1. The elements' energies are our DFT code's too, as the chemical potentials are. The structures, the spins, the orbitals that decide which states count and the relaxation that follows a capture are VASP's. So are r²SCAN's own gap and band edges above, and the energy by which the perfect crystal traps a carrier, which therefore compares only roughly with the energies here.", "The level (+1/−1) takes more than one electron at once (negative U), and there the charge 0 lies 0.49 eV higher.", "At a charge of −1, it has 5 O at 2.05 to 2.45 Å, where Bi had 5 O at 2.06 to 2.40 Å. At a charge of +1, it has 6 O at 1.95 to 2.15 Å, where Bi had 5 O at 2.06 to 2.40 Å, and lies 0.3 Å off the site, and 2 O atoms have moved 1.4 to 1.5 Å towards the defect's site.", "At a charge of 0 the defect can capture an electron from the conduction-band bottom, which frees 2.32 eV. The atoms then move, by 4.8 amu^½ Å in mass-weighted distance, and give 1.22 eV to phonons, so the emission peaks at 1.09 eV. Of that relaxation, 0.33 eV is the correction for the cell's size, mostly for the ions' polarisation beyond it. The motion and its forces are only those within the cell. By the forces that set off that motion, the phonons' mean energy is 46 meV, and so the Huang–Rhys factor is 27. That makes the band 0.56 eV wide at half its height in the cold, and 0.66 eV at 300 K. The two states' parabolas cross 0.25 eV up, which is the classical barrier to capture without light. Any error in HSE06's gap passes into these energies. This capture is at the level (0/−1), 1.74 eV above the valence-band top and 2.32 eV below the conduction-band bottom. That isn't among the levels above, since the state at a charge of 0 misses being stable by 0.49 eV where it comes nearest. In that state, with one unpaired electron and 47% of the atoms' spin on one Sn, it has 5 O at 1.98 to 2.27 Å, where Bi had 5 O at 2.06 to 2.40 Å. Stiff modes rule the phonons' mean energy, so the Huang–Rhys factor is a lower bound. The electron is taken from its band's edge, though by this method it first traps itself in this crystal, by 0.44 eV, which would lower the zero-phonon line by as much. In our tests in GaN, this method's emission peaks were 0.15 to 0.9 eV too low.", "O₂ is taken as no richer than at 1000 K and 1 bar, and all else is at 0 K. With the Fermi level less than 0.59 eV above the valence-band top, or less than 0.17 eV below the conduction-band bottom, its energy is below zero, so it would form until it had pushed the Fermi level back.", "The remaining notes are on the crystal's structure and ground state.", "The ground state's band edges weren't searched for again with spin–orbit coupling, so its gap with that may be too wide."]}, "run_times": {"this_property": ["Our DFT code, r²SCAN single point, 2 runs (32 atoms): 33 s (24 k-points) and 1.7 min (96 k-points) on 4 vCPUs (Intel Xeon 6975P-C).", "Our DFT code, r²SCAN single point with band energies, 4 runs (32 atoms): from 38 s (24 k-points, bands at 15 k-points) to 1.9 min (24 k-points, bands at 50 k-points) on 4 vCPUs, summing to 4.9 min.", "Our DFT code, HSE06 single point with band energies (32 atoms, 12 k-points, bands at 3 k-points): 2.4 min on 16 vCPUs (AMD EPYC).", "Our DFT code, r²SCAN DFPT Γ-point phonons, permittivity and Born charges with their ground state (32 atoms, 24 k-points, further k-points of its own for the field's response): 2.2 min on 16 vCPUs (AMD EPYC).", "Our DFT code, r²SCAN DFPT Γ-point phonons with their ground state (32 atoms, 80 k-points): 7.8 min on 16 vCPUs (Intel Xeon).", "pydefect, finite-size charge corrections, 11 runs: 2 to 5 s each on 4 vCPUs (AMD EPYC), summing to 35 s.", "Our DFT code, r²SCAN+rVV10 single point, 4 runs (96 atoms, 1 k-point): from 40 s (charged cell) to 3.2 min (spin-polarised) on 4 vCPUs (Intel Xeon), summing to 5.6 min.", "Our DFT code, r²SCAN+rVV10 single point with band energies (32 atoms, 48 k-points, bands at 4 k-points): 57 s on 4 vCPUs (Intel Xeon).", "Its runs, timed or not, include those on the perfect crystal, and any on an element, but not those behind its hull of competing phases."]}}